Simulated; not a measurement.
{"formula": "Zr3Ni2Ga4", "space_group": "C2/m", "property": "relaxed structure and formation energy", "method": {"name": "r²SCAN", "program": "dft", "known_error": "On magnetic metals in our tests, it missed measured formation enthalpies by 0.08 eV per atom and volumes by 2% on average. Its competing phases and elements may have used any of our builds. Put on one zero, their energies agreed within 0.13 meV per atom in nine of ten, but about one magnetic run in fifty ended in another state."}, "notes": ["A learned potential took the relaxation's first steps, and DFT finished it. No distortion of lower symmetry was looked for, except any that an order of spins or orbitals brings, so the crystal may be unstable against one.", "The hull is built from a list of measured and predicted phases of these elements, in the same method. Most of those were relaxed by a learned potential and then loosely by DFT, which in a few left the potential's cell as it was.", "In our tests the cohesive energies of 22 transition metals missed by 0.4 eV per atom on average, and a compound carries its elements' errors in proportion.", "The states at the Fermi level are averaged over about 0.1 eV.", "A label such as Zr1 counts that element's sites, in the structure's order.", "The formation energy is relative to ω-Zr (lower in r²SCAN than its usual form), ferromagnetic fcc Ni and α-Ga.", "Our list of phases has no other structure of this formula, so none was compared."], "caution": "Some of these results are doubtful; see the notes after them.", "structure": {"cell": {"a": 10.003, "b": 4.077, "c": 7.804, "beta": 110.2}, "sites": [["Zr", "2a", 0, 0, 0], ["Zr", "4i", 0.3637, 0, 0.316], ["Ni", "4i", 0.3155, 0, 0.637], ["Ga", "4i", 0.0792, 0, 0.3937], ["Ga", "4i", 0.2887, 0, 0.9299]], "relaxed_in": "r²SCAN", "before_relaxation": {"source": "a calculated one from the Alexandria database", "space_group": "C2/m", "cell": {"a": 10.003, "b": 4.146, "c": 7.881, "beta": 111.01}, "sites": [["Zr", "2a", 0, 0, 0], ["Zr", "4i", 0.3622, 0, 0.317], ["Ni", "4i", 0.3221, 0, 0.6452], ["Ga", "4i", 0.0792, 0, 0.3949], ["Ga", "4i", 0.2878, 0, 0.9308]]}}, "values": {"formation_energy_eV_per_atom": -0.628, "energy_above_hull_meV_per_atom": 50, "cohesive_energy_eV_per_atom": 4.82, "band_gap_eV": 0.0, "states_at_fermi_level_per_eV_per_atom": 0.51, "unenhanced_sommerfeld_coefficient_mJ_per_K2_per_mol_of_atoms": 1.21, "density_g_per_cm3": 7.45, "volume_Å3_per_atom": 16.59, "magnetic_order": "antiferromagnetic", "kind_of_order_is_decided_in_this_method": false, "net_moment_μB_per_formula_unit": 0.0, "dimensions_of_bonding": 3, "is_polar": false, "nearest_neighbours_Å": {"Ni–Ga": 2.34, "Zr–Ni": 2.71, "Zr–Ga": 2.84}, "neighbours": {"Zr1": "8 Ga (4 at 2.85, 2 at 2.90 and 2 at 3.12 Å), 4 Ni at 3.46 Å and 6 Zr (2 at 3.62 and 4 at 3.80 Å)", "Zr2": "4 Ni (1 at 2.71, 2 at 2.82 and 1 at 3.10 Å), 8 Ga at 2.84 to 3.11 Å and 4 Zr (1 at 3.21, 1 at 3.62 and 2 at 3.80 Å)", "Ni": "4 Ga (2 at 2.34, 1 at 2.39 and 1 at 2.47 Å), 4 Zr (1 at 2.71, 2 at 2.82 and 1 at 3.10 Å) and 2 Ni at 2.92 Å", "Ga1": "3 Ni (2 at 2.34 and 1 at 2.47 Å), 1 Ga at 2.66 Å and 6 Zr at 2.88 to 3.11 Å", "Ga2": "1 Ni at 2.39 Å, 2 Ga at 2.56 Å and 6 Zr (1 at 2.84, 4 at 2.85 and 1 at 3.12 Å)"}, "lowest_mixture_of_other_formulas": [{"formula": "ZrNiGa", "space_group": "P-62m", "share_of_atoms": 0.5, "formation_energy_eV_per_atom": -0.691, "structure_is_from": "the Materials Project"}, {"formula": "Zr2Ga3", "space_group": "Fdd2", "share_of_atoms": 0.278, "formation_energy_eV_per_atom": -0.686, "structure_is_from": "the Materials Project"}, {"formula": "ZrNiGa2", "space_group": "Cmcm", "share_of_atoms": 0.222, "formation_energy_eV_per_atom": -0.641, "structure_is_from": "Alexandria"}], "energy_above_that_mixture_meV_per_atom": 50}, "notes_on_the_results": {"notes": ["The magnetic order is undecided, since the lowest states are too close to rank with confidence. DFT often gives a metal weak moments that the real one lacks, so this one's may not be real."]}, "run_times": {"relaxation_and_ground_state": ["The learned potential PET-OMat, first guess at the structure, which DFT may not use (9 atoms): 9 s on 4 vCPUs (AMD EPYC).", "r²SCAN single point, 2 runs (9 atoms): 10 s (72 k-points, spin-polarised) and 14 s (240 k-points, light settings) on 4 vCPUs (AMD EPYC).", "r²SCAN single point, 21 runs: from 8 s (9 atoms, 576 k-points) to 55 s (18 atoms, 288 k-points, spin-polarised) on 16 vCPUs (AMD EPYC), summing to 7.6 min.", "r²SCAN relaxation (9 atoms, 288 k-points, spin-polarised, 6 steps): 25 s on 16 vCPUs (AMD EPYC).", "r²SCAN single point with band energies (18 atoms, 288 k-points, bands at 234 k-points, spin-polarised): 2.0 min on 16 vCPUs (AMD EPYC).", "Together these used 2.7 vCPU-hours."]}}